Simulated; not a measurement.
{"property": "binding energies and charge levels of a defect pair", "host": "monoclinic ZrO₂", "formula": "ZrO2", "space_group": "P2_1/c", "defect": "F on a site of O next to Nb on a site of Zr", "symbol": "F_O–Nb_Zr", "method": "The defects' values and the gaps are calculated by DFT, and not measured. The main ones are the hybrid HSE06's, with PBE0's and r²SCAN's beside them where those were obtained. The program is the DFT code, a plane-wave PAW code, at 420 eV, with one mean-value k-point in each supercell. In every functional the cell is held at r²SCAN's lattice, and the host's sites and the distances between them are r²SCAN's. At each charge r²SCAN relaxed many starts in the small cell (sites, bonds made or broken, spins and random moves), and the best of those in the main cell. HSE06 then relaxed the best few at the charges that might be stable, with further starts where a carrier might settle on one atom. PBE0, whose gap is wider, relaxed HSE06's lowest states again. Charged cells have Kumagai and Oba's correction (Phys. Rev. B 89, 195205), by our own code, with the static permittivity. Band edges are the perfect crystal's in the same functional, a hybrid's from a coarse mesh plus r²SCAN's change to a fine one, and they aren't shifted to the measured gap. As a check of the size, r²SCAN's lowest structures were relaxed again in the large cell. There is no spin–orbit coupling, dispersion term or vibrational energy. Each run's spin is collinear and fixed. Open shells with no net spin were tried only on dangling bonds in a covalent crystal, or where some moments had turned over by themselves. Holes on separate anions were mostly tried only with parallel spins, so their net spin is undecided.", "known_error": "Against 60 measured levels of pairs, most of them in Si and none a deep one in an oxide, this method's HSE06 missed by 0.09 eV on average and by at most 0.42, so close levels or spins may be in the wrong order, and 14 of the 60 came out metastable or at or beyond a band's edge. Against 18 measured binding energies HSE06 missed by 0.21 eV on average and by at most 0.74, nearly always binding too strongly. Other functionals' values weren't checked against measurements. Levels in wide-gap oxides and nitrides are probably less sure, since they move with the share of exact exchange. The large cell moved about 95% of r²SCAN's levels and bindings by 0.09 eV or less, though it tends to move a layered host's further. Searching 61 defects again, with three times the random moves, found a lower state in HSE06 for 5 of them, by 0.2 to 0.5 eV, and at 7 of 183 stable charges.", "definitions": "The two parts are nearest neighbours of their kinds of site, and an interstitial lies beside its partner or on an atom beside it. A binding energy is the separate parts' energy less the pair's, so it's positive where they attract. At a fixed charge the parts share it in the cheapest way that their counted states allow, which may leave a hole (h⁺) or an electron (e⁻) to the crystal. At a given Fermi level each has its own stable charge, and electrons come and go at that level. A neutral defect is the lowest of its neutral state and its charged ones with their carriers given to the crystal, at the band's edge or self-trapped. Each charge has the lowest sites, shape and spin that were found for it, so a level may join states on unlike sites. Levels are thermodynamic. Stable charges, structures and unlabelled values are HSE06's. A level at or just beyond an edge is of a localised state, and may lie inside the real gap, above all where HSE06's is too narrow. Another functional's values are for the same charges, from its own valence band, and may lie outside its own gap. They're left out where no such state was obtained in it, or its lowest isn't counted. A state isn't counted if a carrier has over 30% of its weight spread on the far half of the atoms, so shallow, hydrogen-like levels are missing, and such a donor or acceptor shows as charged across the gap. Nor is one in which the host breaks down at an extreme charge, by joining its anions with more holes than the parts bring or by further atoms leaving their sites, though most that have a milder charge's shape do count, as do most pairs with v_O at +2. Such states weren't searched in full. A state's energy is its cell's less the perfect cell's, with its electrons exchanged at the valence band's top and no reservoir for its atoms. Its nearest atoms are in Å from its middle. An atom's moment is the spin in its share of the cell, which can be a neighbour's dangling bond's. A small v is a vacancy.", "notes_with_values_in_HSE06_unless_they_name_another_method": ["Some of these results are doubtful; see the notes after them."], "band_gap_eV": {"HSE06": 5.21, "PBE0": 5.97, "r2SCAN": 4.16}, "binding_energies": {"at_fixed_charge": [{"reaction": "F_O(+1) + Nb_Zr(+1) → F_O–Nb_Zr(+2)", "binding_eV": {"HSE06": -0.3, "PBE0": -0.3, "r2SCAN": -0.29, "r2SCAN_in_the_large_cell": -0.31}}, {"reaction": "F_O(+1) + Nb_Zr(0) → F_O–Nb_Zr(+1)", "binding_eV": {"HSE06": 0.01, "PBE0": 0.01, "r2SCAN": 0.0, "r2SCAN_in_the_large_cell": 0.0}}, {"reaction": "F_O(+1) + Nb_Zr(-1) → F_O–Nb_Zr(0)", "binding_eV": {"HSE06": 0.36, "PBE0": 0.37, "r2SCAN": 0.33, "r2SCAN_in_the_large_cell": 0.33}}], "by_fermi_level_in_HSE06": [{"fermi_level": "the host's own trapped hole's", "reaction": "F_O(+1) + Nb_Zr(+1) → F_O–Nb_Zr(+2)", "doubt": "Undecided, since in HSE06 it would move by -0.5 eV with the rearranged states that aren't counted.", "binding_eV": {"HSE06": -0.3}}, {"fermi_level": "mid-gap", "reaction": "F_O(+1) + Nb_Zr(+1) → F_O–Nb_Zr(+2)", "binding_eV": {"HSE06": -0.3}}, {"fermi_level": "the conduction band's bottom", "reaction": "F_O(0) + Nb_Zr(-1) → F_O–Nb_Zr(0) + e⁻", "binding_eV": {"HSE06": 0.23}}], "between_neutral_defects_in_HSE06": {"binding_eV": {"HSE06": 1.0}, "with_their_carriers_in_the_crystal": []}, "further_apart_in_r2SCAN": {"charge": 2, "about": "Some pairings beyond nearest neighbours, on the nearest pair's kinds of site, each relaxed once at its spin, with no search. A negative energy means that it's bound more strongly.", "pairings": [{"sites_apart_Å": 3.61, "energy_above_the_nearest_pair_eV": {"r2SCAN": -0.16}}, {"sites_apart_Å": 3.75, "energy_above_the_nearest_pair_eV": {"r2SCAN": -0.15}}, {"sites_apart_Å": 3.96, "energy_above_the_nearest_pair_eV": {"r2SCAN": -0.11}}, {"sites_apart_Å": 4.31, "energy_above_the_nearest_pair_eV": {"r2SCAN": -0.18}}, {"sites_apart_Å": 4.57, "energy_above_the_nearest_pair_eV": {"r2SCAN": -0.15}}, {"sites_apart_Å": 4.81, "energy_above_the_nearest_pair_eV": {"r2SCAN": -0.16}}, {"sites_apart_Å": 4.91, "energy_above_the_nearest_pair_eV": {"r2SCAN": -0.18}}, {"sites_apart_Å": 5.02, "energy_above_the_nearest_pair_eV": {"r2SCAN": -0.18}}]}}, "stable_charges_in_HSE06": [2, 1, 0], "charge_transition_levels": [{"transition": "(+2/+1)", "above_valence_band_eV": {"HSE06": 3.48, "PBE0": 3.86, "r2SCAN": 2.94, "r2SCAN_in_the_large_cell": 2.92}, "below_conduction_band_in_HSE06_eV": 1.73}, {"transition": "(+1/0)", "above_valence_band_eV": {"HSE06": 4.08, "PBE0": 4.47, "r2SCAN": 3.39, "r2SCAN_in_the_large_cell": 3.39}, "below_conduction_band_in_HSE06_eV": 1.13}], "parts_alone": {"F_O": {"stable_charges_in_HSE06": [1, 0], "charge_transition_levels": [{"transition": "(+1/0)", "above_valence_band_eV": {"HSE06": 5.07, "PBE0": 5.48}, "below_conduction_band_in_HSE06_eV": 0.14}]}, "Nb_Zr": {"stable_charges_in_HSE06": [1, 0, -1], "charge_transition_levels": [{"transition": "(+1/0)", "above_valence_band_eV": {"HSE06": 3.79, "PBE0": 4.17, "r2SCAN": 3.23, "r2SCAN_in_the_large_cell": 3.22}, "below_conduction_band_in_HSE06_eV": 1.42}, {"transition": "(0/-1)", "above_valence_band_eV": {"HSE06": 4.43, "PBE0": 4.82, "r2SCAN": 3.72, "r2SCAN_in_the_large_cell": 3.72}, "below_conduction_band_in_HSE06_eV": 0.77}]}}, "states": [{"method": "HSE06", "charge": 2, "stable_for_fermi_levels_eV": [0.0, 3.48], "net_spin_μB": 0, "structure": "One Nb lies on a 7-fold site of Zr, with 6 O at 1.92 to 2.19 Å and 1 F at 2.32 Å. One F lies on a 3-fold site of O, with 2 Zr at 2.15 to 2.19 Å, 1 Nb at 2.32 Å and 4 O at 2.43 to 2.71 Å. Those two atoms are 2.32 Å apart.", "energy_eV": {"HSE06": -612.893}, "of_which_Kumagai_Oba_correction_eV": 0.289, "nearest_atoms": ["Nb 0.42 -0.37 1.02", "F -0.42 0.37 -1.02", "O -0.74 1.06 1.57", "O -1.19 -1.37 0.61", "O 1.02 -1.73 2.28", "O 1.77 0.76 -0.01", "Zr -2.19 -0.81 -1.31", "O 1.50 0.69 2.56", "Zr 0.88 1.96 -1.77", "O 1.43 -1.82 -0.28", "O 0.05 1.16 -3.57", "O -0.88 2.94 -2.00", "O -0.90 -2.21 -2.01", "O -2.76 0.70 -2.67", "O -3.17 0.77 -0.05"], "next_state_found": {"method": "HSE06", "higher_by_eV": {"HSE06": 0.02}, "net_spin_μB": 0, "structure": "One F lies on a 3-fold site of O, with 1 Nb at 2.15 Å, 2 Zr at 2.24 to 2.32 Å and 8 O at 2.48 to 2.84 Å. One Nb lies on a 7-fold site of Zr, with 6 O at 1.90 to 2.22 Å and 1 F at 2.15 Å. Those two atoms are 2.15 Å apart."}}, {"method": "HSE06", "charge": 1, "stable_for_fermi_levels_eV": [3.48, 4.08], "net_spin_μB": 1, "structure": "One Nb lies on a 7-fold site of Zr, with 6 O at 1.99 to 2.22 Å and 1 F at 2.23 Å. One F lies on a 3-fold site of O, with 2 Zr at 2.15 to 2.28 Å, 1 Nb at 2.23 Å and 5 O at 2.49 to 2.76 Å. Those two atoms are 2.23 Å apart. Its largest moments, in μB, are 0.77 on Nb.", "energy_eV": {"HSE06": -609.413}, "of_which_Kumagai_Oba_correction_eV": 0.071, "nearest_atoms": ["Nb 0.68 0.79 -0.40", "F -0.68 -0.79 0.40", "O -1.06 1.72 -0.59", "O 1.69 2.22 -1.53", "O -0.17 -0.03 -2.13", "O 1.31 2.16 1.06", "O 2.19 -0.42 -1.31", "Zr -2.43 -2.00 0.10", "O 1.61 -0.35 1.26", "Zr 0.18 -1.54 2.37", "O -1.54 -2.60 1.97", "O -1.03 -0.03 3.02", "O -1.12 -3.39 -0.63", "O -3.00 -0.48 -1.28", "O -3.42 -0.40 1.34"], "next_state_found": {"method": "HSE06", "higher_by_eV": {"HSE06": 0.13}, "net_spin_μB": 1, "structure": "One Nb lies on a 7-fold site of Zr, with 6 O at 1.99 to 2.26 Å and 1 F at 2.26 Å. One F lies on a 3-fold site of O, with 2 Zr at 2.16 to 2.21 Å, 1 Nb at 2.26 Å and 5 O at 2.47 to 2.77 Å. Those two atoms are 2.26 Å apart. Its largest moments, in μB, are 0.75 on Nb."}}, {"method": "HSE06", "charge": 0, "stable_for_fermi_levels_eV": [4.08, 5.21], "net_spin_μB": 2, "structure": "One Nb lies on a 7-fold site of Zr, with 6 O at 2.09 to 2.28 Å and 1 F at 2.22 Å. One F lies on a 3-fold site of O, with 2 Zr at 2.15 to 2.26 Å, 1 Nb at 2.22 Å and 4 O at 2.53 to 2.75 Å. Those two atoms are 2.22 Å apart. Its largest moments, in μB, are 1.48 on Nb.", "energy_eV": {"HSE06": -605.334}, "of_which_Kumagai_Oba_correction_eV": 0, "nearest_atoms": ["Nb 0.68 0.78 -0.41", "F -0.68 -0.78 0.41", "O -1.11 1.84 -0.64", "O -0.18 0.00 -2.19", "Zr -2.43 -1.97 0.09", "O 1.72 2.30 -1.57", "O 2.25 -0.43 -1.37", "O 1.27 2.26 1.12", "Zr 0.19 -1.50 2.36", "O 1.66 -0.36 1.31", "O -1.55 -2.57 1.96", "O -1.03 0.01 3.02", "O -1.13 -3.36 -0.64", "O -3.00 -0.44 -1.29", "O -3.43 -0.37 1.33", "O 1.24 -3.01 1.08"], "next_state_found": {"method": "HSE06", "higher_by_eV": {"HSE06": 0.08}, "net_spin_μB": 2, "structure": "One F lies on a 3-fold site of O, with 2 Zr at 2.17 to 2.29 Å, 1 Nb at 2.19 Å and 5 O at 2.48 to 2.80 Å. One Nb lies on a 7-fold site of Zr, with 6 O at 2.12 to 2.25 Å and 1 F at 2.19 Å. Those two atoms are 2.19 Å apart. Its largest moments, in μB, are 1.45 on Nb."}}, {"method": "HSE06", "charge": -1, "stable_for_fermi_levels_eV": null, "net_spin_μB": 1, "structure": "One F lies on a 3-fold site of O, with 2 Zr at 2.17 to 2.28 Å, 1 Nb at 2.28 Å and 5 O at 2.49 to 2.81 Å. One Nb lies on a 7-fold site of Zr, with 6 O at 2.09 to 2.28 Å and 1 F at 2.28 Å. Those two atoms are 2.28 Å apart. Its largest moments, in μB, are 1.00 on Nb.", "energy_eV": {"HSE06": -599.978}, "of_which_Kumagai_Oba_correction_eV": 0.078}, {"method": "HSE06", "charge": -2, "stable_for_fermi_levels_eV": null, "net_spin_μB": 0, "structure": "One F lies on a 3-fold site of O, with 2 Zr at 2.15 to 2.28 Å, 1 Nb at 2.42 Å and 3 O at 2.51 to 2.74 Å. One Nb lies 0.54 Å from a 7-fold site of Zr, with 6 O at 2.01 to 2.73 Å, 1 F at 2.42 Å and 1 Zr at 2.72 Å. Those two atoms are 2.42 Å apart.", "energy_eV": {"HSE06": -594.642}, "of_which_Kumagai_Oba_correction_eV": 0.301}, {"method": "HSE06", "charge": -3, "stable_for_fermi_levels_eV": null, "net_spin_μB": 1, "structure": "One F lies between the sites, with 3 Zr at 2.11 to 2.33 Å and 6 O at 2.38 to 2.70 Å. One Nb lies on a 7-fold site of Zr, with 6 O at 2.07 to 2.37 Å. A 4-fold site of O is empty, 1.43 Å from the F and 1.91 Å from the Nb. Those two atoms are 3.35 Å apart. Its largest moments, in μB, are 0.85 on Nb.", "energy_eV": {"HSE06": -589.309}, "of_which_Kumagai_Oba_correction_eV": 0.681}, {"method": "HSE06", "charge": -4, "stable_for_fermi_levels_eV": null, "net_spin_μB": 0, "structure": "One F lies between the sites, with 3 Zr at 2.11 to 2.27 Å and 5 O at 2.37 to 2.64 Å. One Nb lies 0.38 Å from a 7-fold site of Zr, with 6 O at 2.06 to 2.44 Å. A 4-fold site of O is empty, 1.50 Å from the F and 1.81 Å from the Nb. Those two atoms are 3.30 Å apart.", "energy_eV": {"HSE06": -583.903}, "of_which_Kumagai_Oba_correction_eV": 1.211}, {"method": "HSE06", "charge": -5, "stable_for_fermi_levels_eV": null, "net_spin_μB": 1, "structure": "One Nb lies 0.65 Å from a 7-fold site of Zr, with 4 O at 2.15 to 2.25 Å and 2 Zr at 2.63 to 2.76 Å. One F lies between the sites, with 3 Zr at 2.18 to 2.63 Å and 7 O at 2.29 to 2.75 Å. A 3-fold site of O is empty, 1.53 Å from the Nb and 3.56 Å from the F. Those two atoms are 2.99 Å apart. Its largest moments, in μB, are 0.54 on Nb and 0.18 on Zr.", "energy_eV": {"HSE06": -577.695}, "of_which_Kumagai_Oba_correction_eV": 1.76}, {"method": "HSE06", "charge": -6, "stable_for_fermi_levels_eV": null, "net_spin_μB": 0, "structure": "One Nb lies between the sites, with 3 O at 2.00 to 2.55 Å and 1 F at 2.22 Å. One F lies between the sites, with 3 Zr at 2.21 to 2.58 Å, 1 Nb at 2.22 Å and 5 O at 2.33 to 2.85 Å. A 7-fold site of Zr is empty, 1.21 Å from the Nb and 2.54 Å from the F. A 3-fold site of O is empty, 1.37 Å from the Nb and 1.22 Å from the F. The two empty sites are 2.07 Å apart. Those two atoms are 2.22 Å apart. Of the host's other atoms, these have drawn together: O–Zr from 3.61 to 2.89 Å.", "energy_eV": {"HSE06": -571.916}, "of_which_Kumagai_Oba_correction_eV": 2.414}], "search": {"charges_tried": [-6, -5, -4, -3, -2, -1, 0, 1, 2, 3], "r2SCAN_relaxations_in_the_small_cell": 581, "r2SCAN_relaxations_in_the_main_cell": 56, "HSE06_relaxations": 22}, "host_crystal": {"lattice": "relaxed in r²SCAN", "primitive_cell_Å": ["5.1540 0.0000 -0.0098", "0.0000 5.2256 0.0000", "-0.8618 0.0000 5.2606"], "atoms_Å": ["Zr 0.9036 0.2201 1.5249", "Zr 3.3885 5.0055 3.7259", "Zr 3.8195 2.8328 1.0956", "Zr 0.4727 2.3927 4.1552", "O -0.1904 3.8812 2.7459", "O 4.4826 1.3444 2.5049", "O 4.0516 1.2684 5.1352", "O 0.2405 3.9572 0.1156", "O 1.6574 0.8734 3.4432", "O 2.6348 4.3522 1.8076", "O 2.2039 3.4861 4.4379", "O 2.0883 1.7394 0.8129"], "static_permittivity_in_r2SCAN_xx_yy_zz": [22.5, 21.0, 16.8], "supercells": {"small": {"atoms": 72, "nearest_image_Å": 9.6}, "main": {"atoms": 144, "nearest_image_Å": 12.5, "matrix": [[-1, -2, -1], [1, -2, 1], [-2, 1, 1]], "k_point": [0.23, -0.23, 0.208]}, "large": {"atoms": 288, "nearest_image_Å": 16}}}, "notes_on_the_results": {"notes_with_values_in_HSE06_unless_they_name_another_method": ["Nb_Zr(+3) has a state in which atoms of the host have joined or left their sites to take the further holes, which isn't counted. It would lie under the less positive charges for a Fermi level below 0.44 eV.", "In HSE06 the host traps a hole by itself, 0.17 eV from the band's edge, so a further one that a defect holds no more than 0.05 eV deeper isn't counted."]}, "run_times": ["search of many r²SCAN relaxations, four at a time, in the small cell, 14 runs (72 atoms): 713 to 3,890 s each on 16 vCPUs (AMD EPYC, Intel Xeon).", "r²SCAN relaxation, in the main cell, 65 runs: 39 to 642 s each on 8 vCPUs (AMD EPYC).", "HSE06 band edges, in the primitive cell (12 atoms): 15 s on 32 vCPUs (AMD EPYC).", "r²SCAN band edges, in the primitive cell, 2 runs (12 atoms): 4 to 33 s each on 32 vCPUs (AMD EPYC).", "HSE06 relaxation, in the main cell, 23 runs: 6 to 26 s each on one H100.", "r²SCAN relaxation, in the large cell, 7 runs: 4 to 14 s each on one H100.", "PBE0 relaxation, in the main cell, 8 runs: 5 to 16 s each on one H100.", "PBE0 band edges, in the primitive cell (12 atoms): 13 s on 32 vCPUs (AMD EPYC)."]}